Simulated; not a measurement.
{"formula": "VIr3Al2", "space_group": "P4/mmm", "property": "orbital make-up of the electronic states", "method": {"name": "r²SCAN, with Löwdin's projections of the states", "program": "our DFT code", "known_error": "In our tests on 61 crystals, our DFT code and VASP agreed within 0.05 eV on a centre and 1 point on a share nine times in ten, but another choice of orbitals often changes a share by 10 to 60% of itself, and typically moves a centre by 0.1 eV, or by 0.3 for an early metal's d and 0.7 for a metal's p."}, "notes": ["Our DFT code projects the states on free atoms' orbitals, made orthogonal by Löwdin's method, and our own script averages over energy, so counts and shares are approximate.", "A shell's centre is the mean energy of the middle 80% of its filled states, over all its element's atoms, and its marks are the means around their 10% and 90% points. Its count includes its share of the bonds, so a formally empty shell has one too.", "Energies are from the Fermi level, and states are counted down to −12 eV, or −17 for V 3d and Al 3p. A shell may have gaps between its marks, so its centre is a mean and needn't be a level. Weight in a distant band can pull a mark far out, and the centre too.", "Densities of states are of both spins, and are converged to about 5%, except beside narrow peaks and in dips. Those at the Fermi level are averaged over about 0.1 eV, so beside a steep edge they take in its tail.", "The rest of the states lies in shells that aren't named, such as most elements' outer s, or in no orbital, as between the atoms. Most metals' empty p shells aren't projected on, so their neighbours' counts and shares take in part of that weight.", "These states are calculated without spin–orbit coupling, which would split Ir 5d.", "The remaining notes are on the crystal's structure and ground state.", "r²SCAN can give a metal moments that are too large, or that the real one lacks, and can choose the wrong order."], "caution": "The crystal's structure or ground state is in some doubt; see the notes after the results.", "structure": {"cell": {"a": 2.881, "c": 9.807}, "sites": [["V", "1a", 0, 0, 0], ["Ir", "1d", 0.5, 0.5, 0.5], ["Ir", "2h", 0.5, 0.5, 0.1783], ["Al", "2g", 0, 0, 0.3391]], "relaxed_in": "r²SCAN", "starting_structure": "a calculated one from the Alexandria database"}, "values": {"filled_shells": {"V 3d": {"electrons_per_atom": 3.8, "centre_eV": -2.35, "lower_mark_eV": -5.0, "upper_mark_eV": -0.5}, "Ir 5d": {"electrons_per_atom": 8.1, "centre_eV": -3.61, "lower_mark_eV": -6.1, "upper_mark_eV": -1.5}, "Al 3p": {"electrons_per_atom": 2.2, "centre_eV": -5.16, "lower_mark_eV": -8.9, "upper_mark_eV": -1.6}}, "states_at_the_fermi_level_per_eV_per_atom": 0.28, "mean_states_per_eV_per_atom_in_ranges_from_the_fermi_level": {"−1.5 to 0 eV": 0.5, "−0.3 to 0 eV": 0.33, "0 to 0.3 eV": 0.35, "0 to 1.5 eV": 0.65}, "shares_at_the_fermi_level_percent": {"V 3d": 44, "Ir 5d": 39, "Al 3p": 9, "the rest": 9}, "states_at_the_fermi_level_per_eV_per_atom_of_its_element": {"V 3d": 0.74, "Ir 5d": 0.22, "Al 3p": 0.073}}, "ground_state": {"method": "r²SCAN", "program": "our DFT code", "energy_above_hull_meV_per_atom": 16, "magnetic_order": "antiferromagnetic"}, "notes_on_the_results": {"notes": ["Within 1.5 eV of the Fermi level the density of states, per eV and atom and averaged over about 0.1 eV, is highest (1.02) at +1.10 eV. Within 1.5 eV of the Fermi level it is lowest (0.28) at the Fermi level.", "The remaining notes are on the crystal's structure and ground state.", "In its magnetic order, a distortion shifts atoms by up to 0.04 Å, which is averaged out in the structure that is given."]}, "run_times": {"this_property": ["Our DFT code, r²SCAN single point with density of states (24 atoms, 225 k-points, 1,296-point k-mesh for the density of states, spin-polarised): 1.8 min on 16 vCPUs (AMD EPYC)."]}}